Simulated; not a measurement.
{"material": "amorphous SiO₂/largely crystalline HfO₂ with an oxide layer of 75% Al and 25% W", "family": "dipole layers between amorphous silica and largely crystalline hafnia", "design": {"dopant": "W", "codopant": "Al", "share": 75}, "added_cations_1e14_per_cm2": {"Al": 5.44, "W": 1.81}, "method": "Learned potentials made this structure. NEP89 quenched the two films, and PET-MAD relaxed them, and then, with every mass set to 25 u, melted the middle of the stack at 5000 K, held it at 3200 K for 4.5 ps, cooled it to 1400 K in 9 ps and then to 100 K, and relaxed it. r²SCAN at 500 eV (PAW, Γ point, dipole correction) then relaxed it for up to 12 steps, towards 0.12 eV/Å. Atoms tagged 0 stayed where the potentials put them, and those tagged 2 moved as one body. The undoped stacks' and crystalline oxides' values were calculated beforehand in the DFT code, with the same PAW files. A threshold shift is the vacuum step of a blank, which is the same stack with a layer of HfO₂, less this stack's.", "check_against_measurements": "This method missed its check: for six elements, differences between mean shifts were 0.32 V off, where 0.25 was allowed and predicting no change gives 0.44. That supports a large change's direction, and not its size. The other quantities are unchecked. Measured with Al alone, in other stacks: +40 mV for each 10¹⁴/cm² (Suarez-Segovia et al., IEEE Electron Device Letters), and +0.12 V for 0.56 nm of its oxide (Zheng et al., IEEE Transactions on Electron Devices, 2022). No measured shift was compared for W.", "limits": "There is no silicon channel, gate metal or fixed charge, and the layer was put at the interface by hand. The potentials have no explicit long-range electrostatics. PET-MAD's energies favour large dipoles more than r²SCAN's do, so it probably exaggerates differences between layers. The slab's free faces can set its gap. The melt's height is fixed by an assumed volume for each oxide, which the added thickness mostly repeats.", "note": "This is one small glass. Its step scatters from glass to glass by 0.6 to 1.2 V, depending on the layer, so only the mean of many is a prediction. A state's shares are as the DFT code divides it among the atoms, and another division would give other shares.", "zero_of_the_shifts": "The blank only adds HfO₂ to HfO₂, which should shift nothing, yet its vacuum step lies 0.26 ± 0.05 V from that of the stack with no layer, for an unknown cause. So the zero of these shifts is unsure by about that much, and those from the blank were mostly more negative than the measured ones.", "threshold_shift_of_all_cells_V": {"mean": 0.065, "standard_error": 0.077, "cells": 125, "mean_from_the_stack_with_no_layer": 0.329}, "r2SCAN": {"vacuum_step_hafnia_less_silica_eV": 0.729, "slab_gap_eV": 2.148, "highest_filled_state_shares": {"O": 0.96, "Si": 0.0, "Hf": 0.04, "Al": 0.0, "W": 0.0}, "lowest_empty_state_shares": {"O": 0.39, "Si": 0.0, "Hf": 0.05, "Al": 0.01, "W": 0.55}, "threshold_shift_V": -2.253, "largest_force_left_eV_per_angstrom": 0.094, "dopants": {"Al": {"effective_coordination_number": 4.42, "oxygen_bond_angstrom": 1.815, "share_of_its_oxygens_on_Si": 0.3, "share_of_its_oxygens_on_Hf": 0.65}, "W": {"effective_coordination_number": 4.88, "oxygen_bond_angstrom": 1.858, "share_of_its_oxygens_on_Si": 0.09, "share_of_its_oxygens_on_Hf": 0.64}}, "Si_O_Si_bridges": 42, "oxygens_on_one_Si": 11, "O_O_bonds": 0}, "structure_from_the_learned_potentials": {"cell_angstrom": [10.5, 10.5, 29.0], "elements": "O Si Si O O O Si O O O O Si O Si Si O Si Si O O O Si Si O O O O O O O O O Si O O O Si Si O O O Si O O O O Si O Si O Si O O O O Si O O Si Si O O Si Si O O Si O Si O O O Hf O O Hf O O Hf O O O Hf Hf Hf O O Hf O O Hf O O Hf O O O Hf O O O O O O Hf Hf O O O O O O O O O O O Hf Hf O O O O O O Hf Hf O O Hf O O Hf Hf Hf O O O O Hf O Hf Hf Hf Al O O O O O Al W O Al O Al O O O O O W O Al Al O O", "tags": "11011110011110101111101110110111100101000000001100000110011111001001000012212211222112212211122211111112211121121222122111212212221122222111122111111111111111111111111", "positions_angstrom": [[1.218, 2.277, 9.486], [1.879, 8.128, 9.279], [0.545, 3.571, 8.759], [6.321, 2.893, 11.449], [10.26, 4.405, 9.884], [7.454, 4.355, 9.716], [2.969, 4.522, 12.283], [4.433, 6.752, 5.172], [5.133, 9.379, 5.668], [9.408, 9.928, 10.743], [4.854, 5.458, 9.414], [8.833, 5.074, 10.337], [7.157, 0.612, 12.456], [8.955, 9.348, 6.809], [3.82, 9.529, 13.906], [5.259, 4.156, 5.228], [10.476, 8.884, 11.457], [6.263, 0.818, 13.791], [1.061, 9.779, 12.171], [2.95, 0.974, 11.078], [9.038, 5.255, 11.917], [8.358, 6.497, 8.062], [3.624, 10.018, 10.977], [2.739, 3.523, 13.631], [2.689, 3.605, 10.993], [4.256, 7.725, 7.61], [8.826, 6.544, 9.6], [7.209, 0.816, 15.123], [6.817, 6.023, 7.986], [1.925, 5.735, 12.39], [8.928, 2.424, 11.947], [5.326, 2.148, 13.635], [6.129, 10.496, 9.276], [9.848, 2.943, 7.785], [9.446, 10.3, 8.023], [5.325, 10.071, 14.048], [4.066, 5.213, 5.606], [1.909, 2.196, 10.956], [5.896, 3.523, 7.638], [5.955, 1.586, 5.713], [10.474, 4.151, 5.496], [6.244, 3.152, 6.093], [1.408, 8.662, 7.846], [2.59, 8.597, 5.605], [10.284, 9.016, 5.883], [8.441, 7.936, 7.383], [5.727, 3.554, 12.841], [7.518, 1.081, 9.854], [6.064, 0.06, 6.327], [7.864, 3.404, 5.906], [1.165, 8.214, 6.313], [2.559, 4.74, 5.159], [1.379, 4.453, 7.662], [7.256, 9.341, 9.184], [0.988, 2.001, 12.293], [1.242, 4.994, 6.11], [0.971, 6.608, 6.142], [2.524, 6.639, 9.205], [7.543, 1.84, 11.461], [8.614, 10.233, 9.424], [5.141, 10.408, 10.487], [4.583, 4.642, 12.422], [9.262, 3.897, 6.57], [3.867, 6.323, 8.399], [2.992, 9.163, 9.794], [5.434, 0.229, 7.826], [4.122, 8.143, 6.011], [0.624, 8.04, 10.241], [6.134, 4.733, 8.7], [9.126, 5.378, 7.212], [7.634, 10.082, 6.17], [3.843, 5.244, 7.205], [1.838, 0.308, 19.676], [5.454, 7.743, 22.025], [5.453, 10.466, 21.831], [8.891, 1.797, 19.271], [8.954, 7.743, 22.023], [7.206, 5.257, 23.786], [9.176, 1.102, 15.92], [0.338, 4.09, 19.142], [8.956, 10.466, 21.832], [0.203, 2.816, 23.836], [8.954, 3.964, 23.413], [8.978, 5.365, 19.558], [4.577, 3.507, 17.617], [3.703, 5.257, 23.786], [8.952, 2.492, 22.023], [10.442, 6.035, 13.07], [3.703, 8.065, 23.838], [7.204, 2.815, 23.841], [7.651, 9.191, 18.092], [9.998, 1.941, 17.52], [3.564, 4.408, 15.995], [8.955, 9.213, 23.415], [0.204, 8.065, 23.838], [0.205, 0.008, 23.788], [7.822, 0.78, 17.63], [1.966, 5.349, 19.628], [8.799, 2.806, 14.967], [6.141, 2.865, 16.283], [7.291, 6.436, 20.088], [1.722, 6.408, 17.944], [6.713, 7.46, 15.107], [0.203, 5.258, 23.786], [1.955, 3.963, 23.413], [2.501, 7.429, 16.424], [2.691, 0.115, 14.229], [4.291, 7.458, 17.392], [7.204, 0.006, 23.788], [3.655, 0.993, 20.25], [7.18, 1.136, 20.178], [8.956, 5.217, 21.829], [7.744, 5.179, 16.269], [1.955, 10.466, 21.831], [5.455, 5.217, 21.83], [5.455, 2.492, 22.026], [8.218, 3.596, 19.222], [5.455, 3.964, 23.413], [7.204, 6.628, 22.312], [9.218, 6.617, 17.854], [1.787, 8.934, 19.3], [9.445, 6.602, 14.781], [1.955, 2.492, 22.023], [5.993, 8.96, 19.41], [3.704, 2.816, 23.839], [3.704, 1.377, 22.314], [5.466, 6.784, 19.145], [7.205, 8.065, 23.84], [1.953, 5.217, 21.83], [1.954, 9.213, 23.414], [0.203, 6.533, 20.118], [9.376, 9.379, 19.013], [0.203, 6.627, 22.312], [5.455, 9.214, 23.415], [0.203, 1.377, 22.313], [1.954, 7.744, 22.022], [3.704, 0.007, 23.789], [0.155, 1.353, 20.178], [0.281, 4.132, 13.92], [0.255, 8.028, 18.45], [3.724, 9.136, 12.318], [7.203, 1.378, 22.314], [3.704, 6.628, 22.312], [5.438, 0.315, 19.749], [6.242, 1.085, 16.746], [6.792, 4.274, 13.763], [10.415, 1.029, 14.314], [5.486, 4.937, 18.428], [6.766, 7.437, 17.516], [5.867, 9.832, 16.825], [1.281, 0.512, 13.323], [8.198, 6.934, 16.033], [9.869, 7.841, 12.474], [9.946, 2.629, 13.4], [1.059, 8.638, 16.692], [1.136, 2.861, 18.059], [2.798, 3.783, 18.598], [5.163, 1.577, 18.132], [8.697, 8.814, 16.384], [3.885, 8.322, 15.018], [1.152, 3.4, 16.321], [1.982, 4.331, 15.09], [1.98, 1.332, 18.051], [5.459, 8.208, 16.231], [7.33, 3.781, 15.33], [1.644, 6.119, 15.044], [3.692, 6.446, 20.116]]}, "structure_after_r2SCAN": {"cell_angstrom": [10.5, 10.5, 29.0], "elements": "O Si Si O O O Si O O O O Si O Si Si O Si Si O O O Si Si O O O O O O O O O Si O O O Si Si O O O Si O O O O Si O Si O Si O O O O Si O O Si Si O O Si Si O O Si O Si O O O Hf O O Hf O O Hf O O O Hf Hf Hf O O Hf O O Hf O O Hf O O O Hf O O O O O O Hf Hf O O O O O O O O O O O Hf Hf O O O O O O Hf Hf O O Hf O O Hf Hf Hf O O O O Hf O Hf Hf Hf Al O O O O O Al W O Al O Al O O O O O W O Al Al O O", "tags": "11011110011110101111101110110111100101000000001100000110011111001001000012212211222112212211122211111112211121121222122111212212221122222111122111111111111111111111111", "positions_angstrom": [[1.191, 2.267, 9.477], [1.872, 8.179, 9.301], [0.545, 3.571, 8.759], [6.132, 2.976, 11.372], [10.236, 4.398, 9.879], [7.449, 4.347, 9.701], [2.738, 4.623, 12.34], [4.433, 6.752, 5.172], [5.133, 9.379, 5.668], [9.372, 10.023, 10.724], [4.851, 5.457, 9.404], [8.816, 5.077, 10.338], [6.968, 0.729, 12.456], [8.955, 9.348, 6.809], [3.591, 9.647, 13.901], [5.259, 4.156, 5.228], [10.399, 8.958, 11.467], [6.022, 0.934, 13.764], [0.902, 9.843, 12.29], [2.885, 1.073, 11.11], [8.933, 5.285, 11.913], [8.358, 6.497, 8.062], [3.539, 10.113, 10.985], [2.532, 3.657, 13.701], [2.445, 3.706, 11.047], [4.256, 7.725, 7.61], [8.833, 6.544, 9.59], [6.911, 1.001, 15.121], [6.817, 6.023, 7.986], [1.711, 5.847, 12.457], [8.746, 2.526, 11.932], [5.068, 2.239, 13.525], [6.082, 10.512, 9.297], [9.848, 2.943, 7.785], [9.446, 10.3, 8.023], [5.105, 10.171, 14.004], [4.066, 5.213, 5.606], [1.778, 2.243, 11.002], [5.896, 3.523, 7.638], [5.955, 1.586, 5.713], [10.474, 4.151, 5.496], [6.244, 3.152, 6.093], [1.408, 8.662, 7.846], [2.59, 8.597, 5.605], [10.284, 9.016, 5.883], [8.441, 7.936, 7.383], [5.502, 3.645, 12.761], [7.428, 1.121, 9.84], [6.064, 0.06, 6.327], [7.864, 3.404, 5.906], [1.165, 8.214, 6.313], [2.559, 4.74, 5.159], [1.379, 4.453, 7.662], [7.226, 9.369, 9.19], [0.809, 2.046, 12.29], [1.242, 4.994, 6.11], [0.971, 6.608, 6.142], [2.544, 6.694, 9.229], [7.368, 1.934, 11.445], [8.571, 10.284, 9.409], [5.075, 10.448, 10.492], [4.358, 4.73, 12.366], [9.262, 3.897, 6.57], [3.867, 6.323, 8.399], [2.944, 9.273, 9.768], [5.434, 0.229, 7.826], [4.122, 8.143, 6.011], [0.618, 8.138, 10.27], [6.134, 4.733, 8.7], [9.126, 5.378, 7.212], [7.634, 10.082, 6.17], [3.843, 5.244, 7.205], [1.386, 0.551, 19.698], [4.993, 8.022, 22.031], [4.992, 10.746, 21.838], [8.442, 2.013, 19.285], [8.492, 8.022, 22.03], [6.744, 5.536, 23.792], [8.856, 1.29, 15.958], [-0.076, 4.354, 19.136], [8.495, 10.745, 21.838], [-0.258, 3.095, 23.842], [8.493, 4.243, 23.419], [8.544, 5.598, 19.594], [4.189, 3.708, 17.653], [3.242, 5.536, 23.792], [8.491, 2.771, 22.03], [10.201, 6.16, 13.159], [3.242, 8.344, 23.844], [6.742, 3.094, 23.848], [7.228, 9.374, 18.071], [9.572, 2.221, 17.531], [3.238, 4.681, 16.035], [8.494, 9.492, 23.421], [-0.257, 8.344, 23.844], [-0.256, 0.287, 23.795], [7.436, 0.974, 17.618], [1.538, 5.586, 19.648], [8.497, 2.969, 14.952], [5.748, 3.034, 16.241], [6.864, 6.698, 20.091], [1.313, 6.639, 17.942], [6.335, 7.576, 15.118], [-0.258, 5.537, 23.792], [1.493, 4.242, 23.419], [2.121, 7.622, 16.43], [2.501, 0.27, 14.235], [3.888, 7.677, 17.42], [6.742, 0.285, 23.795], [3.206, 1.249, 20.242], [6.712, 1.406, 20.177], [8.494, 5.496, 21.835], [7.374, 5.304, 16.277], [1.494, 10.745, 21.838], [4.993, 5.496, 21.836], [4.993, 2.771, 22.032], [7.804, 3.825, 19.247], [4.993, 4.243, 23.419], [6.742, 6.907, 22.319], [8.796, 6.804, 17.851], [1.339, 9.178, 19.299], [9.06, 6.718, 14.769], [1.493, 2.77, 22.03], [5.564, 9.202, 19.382], [3.243, 3.095, 23.845], [3.242, 1.656, 22.32], [5.034, 7.004, 19.178], [6.743, 8.344, 23.846], [1.492, 5.496, 21.836], [1.493, 9.492, 23.42], [-0.228, 6.793, 20.104], [8.967, 9.615, 18.97], [-0.258, 6.906, 22.318], [4.994, 9.492, 23.421], [-0.259, 1.656, 22.319], [1.492, 8.023, 22.028], [3.243, 0.286, 23.796], [-0.288, 1.624, 20.176], [0.044, 4.223, 13.909], [-0.152, 8.257, 18.422], [3.537, 9.219, 12.314], [6.742, 1.656, 22.321], [3.242, 6.907, 22.318], [4.991, 0.545, 19.771], [5.858, 1.265, 16.728], [6.552, 4.362, 13.7], [10.154, 1.183, 14.361], [5.077, 5.147, 18.448], [6.358, 7.603, 17.516], [5.526, 9.997, 16.759], [1.038, 0.633, 13.401], [7.82, 7.066, 16.051], [9.687, 7.905, 12.402], [9.673, 2.746, 13.442], [0.702, 8.855, 16.656], [0.722, 3.096, 18.094], [2.402, 4.012, 18.616], [4.76, 1.748, 18.102], [8.326, 8.938, 16.384], [3.58, 8.444, 15.008], [0.857, 3.595, 16.336], [1.684, 4.515, 15.104], [1.524, 1.544, 18.054], [5.091, 8.346, 16.245], [6.988, 3.916, 15.316], [1.253, 6.296, 15.042], [3.247, 6.701, 20.119]]}, "run_times": ["melt and quench of 2 cells with the learned potential PET-MAD, 64 runs (167 atoms): 2,477 to 5,431 s each on 4 vCPUs (AMD EPYC, Intel Xeon).", "r²SCAN relaxation, 128 runs (167 atoms): 90 to 1,024 s each on 16 vCPUs (AMD EPYC, Intel Xeon).", "HSE06 single point, 4 runs (167 atoms): 403 to 511 s each on 16 vCPUs (AMD EPYC)."]}